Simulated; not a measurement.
{"formula": "Zr3Ni2AuZn3", "space_group": "P-62m", "property": "orbital make-up of the electronic states", "method": {"name": "r²SCAN, with Löwdin's projections of the states", "program": "our DFT code", "known_error": "In our tests on 61 crystals, our DFT code and VASP agreed within 0.05 eV on a centre and 1 point on a share nine times in ten, but another choice of orbitals often changes a share by 10 to 60% of itself, and typically moves a centre by 0.1 eV, or by 0.3 for an early metal's d and 0.7 for a metal's p."}, "notes": ["Our DFT code projects the states on free atoms' orbitals, made orthogonal by Löwdin's method, and our own script averages over energy, so counts and shares are approximate.", "A shell's centre is the mean energy of the middle 80% of its filled states, over all its element's atoms, and its marks are the means around their 10% and 90% points. Its count includes its share of the bonds, so a formally empty shell has one too.", "In our tests against measurement (in arXiv:1505.05245 and arXiv:2007.11150), r²SCAN put the d states of Zn and Cd 1.6 to 3.2 eV too high.", "Energies are from the Fermi level, and states are counted down to −12 eV, or −17 for Zr 4d and Zn 3d. A shell may have gaps between its marks, so its centre is a mean and needn't be a level. Weight in a distant band can pull a mark far out, and the centre too.", "Densities of states are of both spins, and are converged to about 5%, except beside narrow peaks and in dips. Those at the Fermi level are averaged over about 0.1 eV, so beside a steep edge they take in its tail.", "The rest of the states lies in shells that aren't named, such as most elements' outer s, or in no orbital, as between the atoms. Most metals' empty p shells aren't projected on, so their neighbours' counts and shares take in part of that weight.", "These states are calculated without spin–orbit coupling, which would split Au 5d."], "structure": {"cell": {"a": 7.031, "c": 3.437}, "sites": [["Zr", "3f", 0.4091, 0, 0], ["Ni", "2d", "1/3", "2/3", 0.5], ["Au", "1a", 0, 0, 0], ["Zn", "3g", 0.722, 0, 0.5]], "relaxed_in": "r²SCAN", "starting_structure": "a calculated one from the Open Quantum Materials Database"}, "values": {"filled_shells": {"Zr 4d": {"electrons_per_atom": 3.3, "centre_eV": -2.17, "lower_mark_eV": -5.4, "upper_mark_eV": -0.3}, "Ni 3d": {"electrons_per_atom": 8.8, "centre_eV": -2.27, "lower_mark_eV": -3.1, "upper_mark_eV": -1.3}, "Au 5d": {"electrons_per_atom": 9.6, "centre_eV": -5.48, "lower_mark_eV": -7.3, "upper_mark_eV": -4.1}, "Zn 3d": {"electrons_per_atom": 9.9, "centre_eV": -7.36, "lower_mark_eV": -7.7, "upper_mark_eV": -6.8}}, "states_at_the_fermi_level_per_eV_per_atom": 0.57, "mean_states_per_eV_per_atom_in_ranges_from_the_fermi_level": {"−1.5 to 0 eV": 0.63, "−0.3 to 0 eV": 0.6, "0 to 0.3 eV": 0.61, "0 to 1.5 eV": 0.58}, "shares_at_the_fermi_level_percent": {"Zr 4d": 51, "Ni 3d": 13, "Au 5d": 1, "Zn 3d": 1, "the rest": 33}, "states_at_the_fermi_level_per_eV_per_atom_of_its_element": {"Zr 4d": 0.88, "Ni 3d": 0.35, "Au 5d": 0.066, "Zn 3d": 0.009}}, "ground_state": {"method": "r²SCAN", "program": "our DFT code", "energy_above_hull_meV_per_atom": 0, "magnetic_order": "none"}, "notes_on_the_results": {"notes": ["Within 1.5 eV of the Fermi level the density of states, per eV and atom and averaged over about 0.1 eV, is highest (1.03) at the upper end of that range. Within 1.5 eV of the Fermi level it is lowest (0.26) at +1.00 eV."]}, "run_times": {"this_property": ["Our DFT code, r²SCAN single point with density of states (9 atoms, 360 k-points, 2,299-point k-mesh for the density of states): 21 s on 16 vCPUs (AMD EPYC)."]}}